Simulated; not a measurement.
{"step": "the O vacancy + H₂ → 2 H on its cations", "site": "a vacancy of O", "place": "5.1 Å into the amorphous Al₂O₃ from interface 2, bixbyite In₂O₃(001) over amorphous Al₂O₃", "stack": "amorphous Al₂O₃ on bixbyite In₂O₃(001)", "series": ["the reactions of one O vacancy (at O222, a vacancy of O) in a stack of amorphous Al₂O₃ on bixbyite In₂O₃(001), by the reagent", "the step the O vacancy + H₂ → 2 H on its cations, at the O vacancy of amorphous Al₂O₃ in a stack of amorphous Al₂O₃ on bixbyite In₂O₃(001), by its depth at interface 2, bixbyite In₂O₃(001) over amorphous Al₂O₃"], "model": "The clean cell has 230 atoms and is 10.2 × 10.2 Å in the plane. It repeats 15 Å of bixbyite In₂O₃ and 12 Å of amorphous Al₂O₃, with no vacuum. The periodic stack has 15 Å of bixbyite In₂O₃(001), at its own lattice, and 12 Å of amorphous Al₂O₃, with two abrupt interfaces and no hydrogen. The glass was melted and quenched between the crystal's faces, with springs to keep the crystal whole, on the learned potential NEP89, and then annealed on the learned potential PET-MAD, while a restraint kept the layers from polarising along the normal. This one was chosen from 8 that r²SCAN relaxed, by their energies, gaps, built-in fields and odd coordinations. r²SCAN aged it by keeping whichever of 140 local disturbances lowered it, and relaxed its atoms and its period. It is one model of many possible local structures. The disorder of so small a cell leaves a built-in field of about 0.5 V/nm in the film, in HSE06, which shifts its levels with depth.", "method": "Plane-wave PAW DFT in our DFT code, with waves that fade out about a cutoff of 510 eV and end at 561, the one k-point (¼, ¼, ¼) and 0.01 eV of Gaussian smearing. A model of springs sketched routes for this step, with its possible partners and the sides from which they meet. PET-MAD and another learned potential followed those, and proposed 4 routes. The meta-GGA r²SCAN took a single point at each one's top, and relaxed the ends of the lowest 2, with all atoms free in a fixed lattice. It ran a climbing-image nudged elastic band of five inner images on 2 of them, and the one with about the lowest top is given, with a preference for the named bonds and for low ends. The values in the screened hybrid HSE06, the double range-separated hybrid HISS, r²SCAN+rVV10 and the GGA RPBE are single points on r²SCAN's structures. The periodic images of each stage's fitted dipole are removed by this study's own model of layered dielectrics. Every functional's start, top and end were solved with a search for lower electronic states. This is one step at one site of one model, and another mechanism can be lower. The energies have no vibrations, tunnelling or temperature.", "known_errors": "Against 10 measured activation energies of H₂'s reaction with dangling bonds and of the H's loss, with zero-point terms, HSE06 was 0.35 eV off on average (16% of their size). That missed our marks, but beat predicting no change between like cases. The others' mean misses were: HISS 0.36 eV (17%), r²SCAN 0.39 eV (18%). At the Si and Ge of a channel, its barriers counted from H₂ in the gas were on average 0.33 eV too low (21%), and its energies to free an H atom 0.48 eV too high (18%). Some of the measured barriers count from H₂ dissolved in the oxide, which could move that first error by 0.1 eV (6%) either way. Those are all in Si, SiGe, SiC or SiO₂, and no other material's, passivant's or step's energy was checked. In 162 cases drawn at random, a wider search from another seed found a top over 0.1 eV lower in r²SCAN for 11, by up to 1.05 eV (65% of its barrier). In 124 cases, VASP's r²SCAN barrier on the same structures differed by 0.01 eV on average (0.9%). A site alone was relaxed once from the clean stack's structure, with no search for lower forms. ", "notes": ["The hybrids' values are single points on r²SCAN's path.", "In HSE06, HISS, r²SCAN, r²SCAN+rVV10 and RPBE the start has two electrons in the stack's own bands, or on atoms further from the site. Its energy then may depend on this thin cell, so no barrier or reaction energy uses it.", "In HSE06, HISS, r²SCAN, r²SCAN+rVV10 and RPBE the top has an electron in the stack's own bands, or on atoms further from the site. Its energy then may depend on this thin cell, so no barrier or reaction energy uses it."], "conventions": "The reaction energy is the end's less the start's. Each is this route's own local minimum, with the reactants or the products side by side, and their lowest form can lie well under it. Atoms keep their numbers in the clean stack, but for added ones and the site's own H, which follow those, and z runs across the layers. Each near atom is given in one periodic image, so a bond may cross the cell's edge. An IAO charge is an atom's charge in our DFT code's intrinsic atomic orbitals.", "bonds_in_r²SCAN": {"broken": ["Al138–O193", "Al146–H232", "Al163–O215", "Al164–O221", "H231–H232"], "formed": ["In3–O212", "In48–O193", "Al124–H231", "Al133–O221", "Al139–O204", "Al146–H231", "Al148–O165", "Al150–H232", "Al157–H232"]}, "eV over the neutral site alone and H₂ in the gas": {"end": {"HSE06": -0.92, "HISS": -1.12, "r²SCAN": -1.09, "r²SCAN+rVV10": -1.18, "RPBE": -0.54}}, "paths": {"r²SCAN": {"note": "These energies are of the electronic state that the band followed. With the atoms unmoved, the search for lower states lowered the top by 0.31 eV. Only the start, top and end were searched.", "distance_along_it_angstrom": [0.0, 0.83, 1.51, 2.28, 3.08, 3.92, 4.68], "uncorrected_energy_eV": [0.0], "lengths_angstrom": {"In3–O212": [2.94, 2.94, 2.82, 2.71, 2.62, 2.52, 2.46], "In48–O193": [3.41, 3.38, 3.25, 2.8, 2.66, 2.55, 2.49], "Al124–H231": [2.8, 2.83, 2.82, 2.72, 2.41, 1.76, 1.7], "Al133–O221": [3.19, 2.61, 2.09, 2.02, 2.01, 1.99, 1.97], "Al138–O193": [1.99, 2.03, 2.22, 2.8, 2.94, 3.04, 3.13], "Al139–O204": [3.09, 3.04, 2.82, 2.55, 2.26, 2.0, 1.97], "Al146–H231": [1.96, 1.97, 2.05, 2.12, 1.8, 1.56, 1.56], "Al146–H232": [1.83, 1.86, 1.99, 2.26, 2.53, 2.8, 2.86], "Al148–O165": [2.33, 2.19, 2.08, 2.06, 2.03, 1.98, 1.97], "Al150–H231": [2.41, 2.36, 2.33, 2.4, 2.69, 3.03, 3.08], "Al150–H232": [2.78, 2.72, 2.64, 2.45, 2.01, 1.71, 1.7], "Al157–H232": [2.75, 2.8, 2.75, 2.62, 2.17, 1.79, 1.72], "Al163–O215": [2.2, 2.19, 2.25, 2.3, 2.32, 2.38, 2.52], "Al164–O221": [2.21, 2.89, 3.19, 3.22, 3.22, 3.2, 3.2], "H231–H232": [0.77, 0.77, 0.76, 0.75, 0.89, 1.67, 1.7]}}}, "hydrogen's_vibrations_in_r²SCAN": {"moving_atoms_with_all_others_held": ["H231", "H232"], "harmonic_modes_per_cm": {"start": [317, 550, 805, 872, 1236, 3974], "top": [421, 517, 616, 744, 1085, 1956], "end": [864, 943, 1347, 1462, 1659, 2094]}, "note": "The top's unstable mode needs atoms that are held here, so it isn't among these, and the top's zero-point term keeps a mode too many.", "zero_point_energy_to_add_eV": {"barrier": {"H": -0.15, "D": -0.106}, "reverse_barrier": {"H": -0.188, "D": -0.133}, "reaction_energy": {"H": 0.038, "D": 0.027}}}, "electrons_in_HSE06": {"gap of bixbyite In₂O₃, eV": 2.6, "start": {"iao_charges": {"H231": 0.09, "H232": 0.05, "Al146": 1.32, "Al157": 1.31, "Al150": 1.29}}, "top": {"iao_charges": {"H231": -0.07, "H232": -0.09, "Al146": 1.22, "Al157": 1.3, "Al150": 1.21}, "hirshfeld_spins": {"H232": -0.17, "Al146": -0.16, "H231": -0.15, "Al150": -0.08}}, "end": {"iao_charges": {"H231": -0.26, "H232": -0.26, "Al146": 1.24, "Al157": 1.24, "Al150": 1.18}, "localised orbitals over the valence edge of bixbyite In₂O₃": [{"eV": 0.76, "spin": "both", "filling": 1.0, "largest_shares": {"H232": 0.24, "H231": 0.21, "O204": 0.12, "O196": 0.08}}]}}, "ends_in_r²SCAN": {"start": [{"atom": "H231", "bonds_angstrom": {"H232": 0.767}}, {"atom": "H232", "bonds_angstrom": {"H231": 0.767, "Al146": 1.833}, "bond_angles_degrees": [87.7]}, {"atom": "Al146", "bonds_angstrom": {"O208": 1.826, "H232": 1.833, "O166": 1.86, "O110": 1.901, "O197": 1.905}}, {"atom": "Al157", "bonds_angstrom": {"O204": 1.685, "O175": 1.729, "O229": 1.76, "O209": 1.815}, "bond_angles_degrees": [99.5, 103.9, 105.5, 108.8, 115.4, 121.4]}, {"atom": "Al150", "bonds_angstrom": {"O204": 1.706, "O210": 1.823, "O165": 1.87, "O198": 1.94, "O196": 1.967}}], "end": [{"atom": "H231", "bonds_angstrom": {"Al146": 1.564, "Al124": 1.704}, "bond_angles_degrees": [104.3]}, {"atom": "H232", "bonds_angstrom": {"Al150": 1.704, "Al157": 1.722}, "bond_angles_degrees": [102.8]}, {"atom": "Al146", "bonds_angstrom": {"H231": 1.564, "O166": 1.837, "O208": 1.896, "O110": 1.914, "O197": 2.041}}, {"atom": "Al157", "bonds_angstrom": {"H232": 1.722, "O175": 1.771, "O229": 1.788, "O204": 1.877, "O209": 1.918}}, {"atom": "Al150", "bonds_angstrom": {"H232": 1.704, "O204": 1.807, "O198": 1.908, "O210": 1.947, "O165": 1.961, "O196": 2.117}}]}, "near_atoms_in_r²SCAN_angstrom": {"start": {"H232": [0.05, -0.8, -0.43], "H231": [0.5, -0.53, 0.12], "Al150": [0.72, 1.87, -0.06], "Al157": [-1.28, 0.13, 1.78], "O204": [0.07, 0.99, 1.25], "O196": [-1.08, 2.28, -0.74], "Al146": [1.33, -2.08, -0.75], "O209": [-1.39, -1.67, 1.58], "O178": [-0.53, 0.2, -2.58], "Al158": [-1.84, 1.04, -1.78], "O198": [2.51, 1.26, 0.36], "O210": [1.39, 1.81, -1.75], "O181": [-2.58, -0.43, -1.04], "O197": [-0.34, -2.41, -1.59], "O110": [2.24, -0.88, -1.91], "Al138": [1.23, 0.34, -2.96], "Al124": [0.04, -2.69, 1.84], "O208": [2.61, -1.51, 0.43], "O229": [-2.84, 0.76, 1.25], "O214": [1.17, -1.78, 2.79], "Al136": [-2.09, -1.88, -1.99], "O166": [0.84, -3.44, 0.43], "Al141": [3.55, -0.15, -0.42], "O175": [-1.37, 0.51, 3.47], "Al163": [-3.87, -0.4, 0.27], "Al144": [2.8, -1.48, 2.2], "O165": [1.25, 3.65, -0.26], "Al128": [-1.55, 3.84, 0.03], "Al148": [3.16, 2.44, -0.83], "Al133": [1.25, 3.62, -2.25], "Al139": [-0.62, 2.23, 3.99], "Al132": [-3.22, 2.33, 2.07], "Al129": [-0.35, -4.12, -2.07], "O221": [-1.47, 4.98, -1.27], "O212": [1.15, 1.9, 4.04], "O193": [0.75, -0.98, -4.37], "O215": [4.89, -1.23, -1.2], "O217": [1.33, -4.62, -2.22], "Al164": [-2.97, -4.72, -2.82], "In3": [2.41, 2.76, 6.56], "In48": [-0.34, -2.58, -7.18]}, "top, those over 0.1 Å from the start": {"H232": [0.0, 0.0, 0.0], "H231": [0.35, -0.8, 0.18], "Al150": [0.73, 1.86, 0.18], "Al157": [-1.18, 0.28, 1.8], "O204": [-0.03, 1.64, 1.75], "O196": [-1.11, 2.11, -0.64], "O209": [-1.38, -1.56, 1.62], "O178": [-0.5, 0.16, -2.7], "O210": [1.28, 1.94, -1.62], "O197": [-0.43, -2.41, -1.52], "Al138": [1.24, 0.54, -2.71], "Al124": [0.07, -2.58, 1.78], "O208": [2.71, -1.53, 0.42], "O165": [1.44, 3.61, -0.03], "Al128": [-1.45, 3.74, 0.08], "Al148": [3.02, 2.56, -0.74], "Al133": [0.97, 3.79, -2.07], "Al139": [-0.53, 2.24, 3.87], "O221": [-0.69, 4.58, -1.24], "O212": [1.27, 1.96, 4.27], "O193": [0.51, -1.35, -4.84], "O217": [1.32, -4.5, -2.31], "Al164": [-3.24, -4.68, -2.99], "In48": [-0.34, -2.55, -7.06]}, "end, those over 0.1 Å from the start": {"H232": [-0.14, 0.33, 0.27], "H231": [0.47, -1.24, 0.52], "Al150": [0.68, 1.83, 0.28], "Al157": [-1.06, 0.39, 1.72], "O204": [-0.07, 1.98, 1.91], "O196": [-1.17, 2.21, -0.68], "Al146": [1.31, -1.99, -0.57], "O209": [-1.43, -1.49, 1.69], "O178": [-0.5, 0.18, -2.72], "O198": [2.49, 1.23, 0.48], "O210": [1.26, 1.95, -1.58], "O197": [-0.44, -2.4, -1.53], "O110": [2.13, -0.86, -1.88], "Al138": [1.23, 0.56, -2.65], "Al124": [0.11, -2.44, 1.67], "O208": [2.86, -1.55, 0.43], "O229": [-2.71, 0.92, 1.3], "O214": [1.27, -1.7, 2.8], "O166": [0.98, -3.5, 0.42], "O175": [-1.27, 0.55, 3.47], "Al163": [-3.69, -0.29, 0.4], "Al144": [2.9, -1.47, 2.2], "O165": [1.43, 3.62, -0.02], "Al128": [-1.45, 3.79, 0.09], "Al148": [2.97, 2.6, -0.7], "Al133": [0.89, 3.78, -2.03], "Al139": [-0.48, 2.3, 3.81], "Al132": [-3.18, 2.48, 2.1], "O221": [-0.69, 4.63, -1.24], "O212": [1.32, 2.02, 4.37], "O193": [0.44, -1.42, -4.94], "O215": [4.85, -1.14, -1.34], "O217": [1.29, -4.57, -2.4], "Al164": [-3.24, -4.65, -2.95], "In3": [2.39, 2.78, 6.45], "In48": [-0.37, -2.54, -7.02]}}, "other_routes_in_r²SCAN": ["Its top lies 0.00 eV over the given one's."], "run_times": ["r²SCAN relaxation in our DFT code (230 atoms): 73 s on 16 vCPUs (AMD EPYC).", "r²SCAN single point with a search for lower states in our DFT code, 5 runs (229 to 231 atoms): 100 to 894 s each on 16 vCPUs (AMD EPYC, Intel Xeon).", "sketches of the reaction's routes from a model of springs: 5 s on 2 vCPUs (AMD EPYC).", "searches for saddles and their ends with a learned potential, and not DFT (231 atoms): 64 s on one shared H100.", "r²SCAN single point in our DFT code, 4 runs (231 atoms): 41 to 90 s each on 16 vCPUs (AMD EPYC, Intel Xeon).", "r²SCAN relaxation of a reaction's end in our DFT code, 7 runs (229 to 231 atoms): 65 to 310 s each on 16 vCPUs (AMD EPYC, Intel Xeon).", "search of the reaction's routes with the learned potential PET-MAD (231 atoms): 1,691 s on 16 vCPUs (AMD EPYC).", "r²SCAN elastic band in our DFT code, 2 runs (231 atoms): 861 to 1,027 s each on 16 vCPUs (AMD EPYC).", "HSE06 single point with a search for lower states in our DFT code, 5 runs (229 to 231 atoms): 28 to 33 s each on one H200.", "HISS single point with a search for lower states in our DFT code, 5 runs (229 to 231 atoms): 41 to 64 s each on one H200.", "RPBE single point with a search for lower states in our DFT code, 5 runs (229 to 231 atoms): 61 to 364 s each on 16 vCPUs (AMD EPYC, Intel Xeon).", "r²SCAN+rVV10 single point with a search for lower states in our DFT code, 5 runs (229 to 231 atoms): 84 to 739 s each on 16 vCPUs (AMD EPYC, Intel Xeon).", "r²SCAN displacements of hydrogen in our DFT code, 3 runs (231 atoms): 218 to 966 s each on 16 vCPUs (AMD EPYC, Intel Xeon)."]}